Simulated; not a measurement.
{"fragment": "BC", "formula": "BC", "face": "δ-Ni₂Si(100)", "about": "Part of a survey of atoms and small clusters of C, B, Si and P, some with N or O, which a precursor or co-reactant might leave in the thermal atomic layer deposition of Ni2Si on itself. The slab was cut from the crystal at rev-vdW-DF2's lattice (a = 5.016, b = 3.715, c = 7.040 Å), and is 6.9 Å thick, with its lowest 44% of atoms held and Ni outermost. In rev-vdW-DF2 it had the lowest surface energy, by only 1 to 3%, of 57 endings of 9 low-index faces that aren't polar, each in its smallest cell, at chemical potentials midway between those of the film's equilibria with its two neighbouring solids. In rev-vdW-DF2's tests of this slab with Cl, CO and an adatom, a finer k-mesh than the energies' moved an energy of adsorption by up to 0.007 eV (0.5%), a wider cell (where the site was the same) by 0.009 eV (0.7%), and more held layers by 0.07 eV (5.0%), where the percentages are of those energies' mean size. The film is taken to be this form of the crystal, though it may grow in another, or be amorphous.", "method": "Plane-wave PAW DFT. rev-vdW-DF2 made the structures and vibrations, from starts that learned potentials proposed, and r²SCAN+rVV10, optB88-vdW and RPBE are single points on those structures. optB88-vdW is close kin to rev-vdW-DF2, so their agreement shows little, and RPBE has no dispersion, so it binds large fragments too weakly. A star marks what is adsorbed. Each fragment is alone in its cell on a clean face, where a film that grows is crowded and rough. Energies are electronic, with no zero-point energy unless they say so. The slab is Ni48Si24, with its lowest 32 atoms held, in a cell of 1.05 nm² by 20 Å, with a dipole correction. Its k-mesh is 2×2 shifted for structures and 3×3 for energies, which are extrapolated from a Gaussian smearing of 0.2 eV. Each energy had a search for lower electronic states. rev-vdW-DF2's also tested for a magnet, and the other methods have spin only where it found one. Free molecules and solids were relaxed in rev-vdW-DF2 too, in cells and meshes of their own, and each method has one cutoff for them and the slab. Atoms count as bonded within 1.22 times the sum of their covalent radii plus 0.1 Å, and hollows of different stacking aren't told apart. Wavenumbers are with the slab held still, so by the reduced mass the stretch of a bond to one of its atoms is too low, by up to about half where that atom is much the lighter.", "search": "The learned potential PET-MAD relaxed 40 starts, which were made by docking it at random sites. It then tried 16 changes to the lowest. Another learned potential relaxed 48 more starts. DFT relaxed 5 of the proposed structures.", "known_errors": ["Against 9 binding energies of H, O and small molecules on Ru, Rh and Ir, derived from measurements, the mean absolute error was 0.33 eV (29% of the mean size) in rev-vdW-DF2, 0.49 (43%) in r²SCAN+rVV10, 0.33 (29%) in optB88-vdW and 0.29 (25%) in RPBE. In rev-vdW-DF2, all of them were too strong. RPBE's error is mostly that of NH₃ and two alkanes, which it binds too weakly or not at all. In rev-vdW-DF2, 7 differences between them of over 0.2 eV (0.61 on average) were 25% off, and 100% had the right sign. So rev-vdW-DF2 missed our pass mark (0.2 eV and 25%, with differences under 50% off and 85% right in sign). Trends between faces are barely tested. No measured case had a halogen, a precursor or a large ligand, or was on Mo or a compound.", "No measured case had B, Si, P, a bare cluster or a C–C scission, and the error in an energy of formation grows with each atom.", "A random 75 early fragments were searched again, about three times as hard and from another seed. In rev-vdW-DF2 that found a state over 0.1 eV lower (3% of a mean formation energy) in 6 of them, by at most 0.8 eV. The larger ones among them had had about 50 to 65 starts on PET-MAD, where later ones have 112."], "formation_energy_eV": {"reaction": "BH3(g) + CH4(g) → BC* + 3.5 H2(g)", "rev-vdW-DF2": 1.41, "r²SCAN+rVV10": 1.52, "optB88-vdW": 1.55, "RPBE": 2.0, "range": "0.59 eV, 36% of their mean size (0.14 eV without RPBE)", "signs": "agree"}, "in_rev-vdW-DF2": {"bonded": "B to 3 Ni and 2 Si; C to 3 Ni and 1 Si", "bonds_to_the_slab_Å": {"B1–Si(s)": [2.0, 2.5], "B1–Ni(s)": [2.03, 2.1, 2.26], "C2–Si(s)": [1.84], "C2–Ni(s)": [1.93, 2.0, 2.22]}, "own_bonds_Å": {"B1–C2": 1.46}, "bader_charge_e": -1.57, "bader_charges_e": {"B1": 0.31, "C2": -1.88}, "work_function_eV": {"clean": 4.95, "with_it": 4.91}, "d_band_centre_of_the_bonded_atoms_when_clean_eV": -1.71, "largest_move_of_a_slab_atom_Å": 0.65, "wavenumbers_cm-1": "277 323 402 502 572 1274", "poses_and_their_eV_above_it_on_the_structures_mesh": [["B to 3 Ni and 2 Si; C to 3 Ni and 1 Si", 0.0], ["B to 3 Ni and 1 Si; C to 3 Ni and 1 Si", 0.06], ["B to 2 Ni and 1 Si; C to 2 Ni and 1 Si", 0.14], ["B to 3 Ni and 1 Si; C to 2 Ni and 1 Si", 0.16], ["B to 3 Ni and 1 Si; C to 1 Ni and 1 Si", 0.18]], "structure_Å": "B1 0.00 0.00 -0.03; C2 -0.62 -1.32 0.12; Ni(s) -0.16 -0.76 -1.98; Ni(s) 1.40 0.99 -1.12; Si(s) -0.86 1.72 -0.57; Si(s) 2.13 -1.18 -0.62; Ni(s) -2.18 -0.26 -0.56; Si(s) -1.92 -2.61 0.00; Ni(s) 0.41 -2.78 -0.61"}, "run_times": ["a search for a fragment's poses with the learned potential PET-MAD (74 atoms): 133 s on 16 vCPUs (Intel Xeon).", "relaxations with a learned potential, and not DFT (74 atoms): 8 s on one shared H100.", "rev-vdW-DF2 relaxation of a slab, 6 runs (72 to 74 atoms): 23 to 160 s each on 16 vCPUs (AMD EPYC, Intel Xeon).", "rev-vdW-DF2 single point on a slab, with a search for lower electronic states, 4 runs (72 to 74 atoms): 23 to 717 s each on 16 vCPUs (AMD EPYC, Intel Xeon).", "r²SCAN+rVV10 single point on a slab, with a search for lower electronic states, 2 runs (72 to 74 atoms): 119 to 146 s each on 16 vCPUs (AMD EPYC).", "optB88-vdW single point on a slab, with a search for lower electronic states, 2 runs (72 to 74 atoms): 31 to 68 s each on 16 vCPUs (AMD EPYC, Intel Xeon).", "RPBE single point on a slab, with a search for lower electronic states, 2 runs (72 to 74 atoms): 31 to 52 s each on 16 vCPUs (AMD EPYC, Intel Xeon).", "rev-vdW-DF2 force constants of an adsorbate by finite differences in the DFT code (74 atoms): 166 s on 16 vCPUs (AMD EPYC)."]}